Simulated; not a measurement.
{"material": "amorphous SiO₂/largely crystalline HfO₂ with an oxide layer of 50% La and 50% Ra", "family": "dipole layers between amorphous silica and largely crystalline hafnia", "design": {"dopant": "La", "codopant": "Ra", "share": 50}, "added_cations_1e14_per_cm2": {"La": 3.63, "Ra": 3.63}, "method": "Learned potentials made this structure. NEP89 quenched the two films, and PET-MAD relaxed them, and then, with every mass set to 25 u, melted the middle of the stack at 5000 K, held it at 3200 K for 4.5 ps, cooled it to 1400 K in 9 ps and then to 100 K, and relaxed it. r²SCAN at 500 eV (PAW, Γ point, dipole correction) then relaxed it for up to 12 steps, towards 0.12 eV/Å. Atoms tagged 0 stayed where the potentials put them, and those tagged 2 moved as one body. The undoped stacks' and crystalline oxides' values were calculated beforehand in the DFT code, with the same PAW files. A threshold shift is the vacuum step of a blank, which is the same stack with a layer of HfO₂, less this stack's.", "check_against_measurements": "This method missed its check: for six elements, differences between mean shifts were 0.32 V off, where 0.25 was allowed and predicting no change gives 0.44. That supports a large change's direction, and not its size. The other quantities are unchecked. No measured shift was compared for Ra.", "limits": "There is no silicon channel, gate metal or fixed charge, and the layer was put at the interface by hand. The potentials have no explicit long-range electrostatics. PET-MAD's energies favour large dipoles more than r²SCAN's do, so it probably exaggerates differences between layers. The slab's free faces can set its gap. The melt's height is fixed by an assumed volume for each oxide, which the added thickness mostly repeats.", "note": "This is one small glass. Its step scatters from glass to glass by 0.6 to 1.2 V, depending on the layer, so only the mean of many is a prediction. A state's shares are as the DFT code divides it among the atoms, and another division would give other shares.", "zero_of_the_shifts": "The blank only adds HfO₂ to HfO₂, which should shift nothing, yet its vacuum step lies 0.26 ± 0.05 V from that of the stack with no layer, for an unknown cause. So the zero of these shifts is unsure by about that much, and those from the blank were mostly more negative than the measured ones.", "threshold_shift_of_all_cells_V": {"mean": -1.103, "standard_error": 0.084, "cells": 127, "mean_from_the_stack_with_no_layer": -0.842}, "r2SCAN": {"vacuum_step_hafnia_less_silica_eV": 0.577, "slab_gap_eV": 3.597, "highest_filled_state_shares": {"Si": 0.0, "O": 0.95, "Hf": 0.04, "Ra": 0.0, "La": 0.0}, "lowest_empty_state_shares": {"Si": 0.14, "O": 0.68, "Hf": 0.02, "Ra": 0.04, "La": 0.12}, "threshold_shift_V": -2.669, "largest_force_left_eV_per_angstrom": 0.104, "dopants": {"La": {"effective_coordination_number": 4.96, "oxygen_bond_angstrom": 2.394, "share_of_its_oxygens_on_Si": 0.47, "share_of_its_oxygens_on_Hf": 0.59}, "Ra": {"effective_coordination_number": 6.66, "oxygen_bond_angstrom": 2.858, "share_of_its_oxygens_on_Si": 0.18, "share_of_its_oxygens_on_Hf": 0.82}}, "Si_O_Si_bridges": 44, "oxygens_on_one_Si": 8, "O_O_bonds": 0}, "structure_from_the_learned_potentials": {"cell_angstrom": [10.5, 10.5, 30.0], "elements": "Si O Si Si Si O O O O Si O O Si O O O O O Si O O Si O O Si Si O Si O Si O O O O Si O O Si O Si O O O Si Si O Si Si Si O Si O O O Si O O O O O O O O Si O O O O O Si O O O Hf Hf Hf Hf Hf Hf O Hf O Hf O O O O O Hf Hf O O O O Hf O O O Hf O O O O O Hf O O O O Hf Hf Hf Hf O O O O O O O O Hf O Hf O O O Hf O O O O Hf O O O O Hf O Hf O O Hf O Ra O Ra O La O O Ra O O O Ra O La O La O La", "tags": "111101100011101111100011001001100010010001111001001111000110010000110111121221211111212122211222211112121211212212112211112112211122112222221222111111111111111111", "positions_angstrom": [[8.744, 8.66, 11.931], [9.649, 10.048, 11.831], [5.848, 9.136, 11.152], [2.68, 7.915, 9.424], [8.864, 7.868, 6.452], [10.242, 2.025, 11.846], [0.802, 4.345, 12.057], [5.533, 2.681, 6.79], [7.373, 4.471, 6.15], [2.384, 2.802, 9.005], [2.578, 7.769, 13.675], [9.223, 4.053, 10.445], [4.751, 4.765, 11.898], [10.433, 10.126, 8.681], [3.284, 9.426, 9.414], [8.715, 1.182, 9.895], [8.881, 7.995, 10.463], [3.246, 1.633, 9.809], [7.728, 7.491, 9.442], [9.747, 3.645, 5.501], [7.304, 3.575, 8.594], [9.928, 2.061, 5.881], [4.153, 6.171, 12.408], [9.061, 7.786, 13.204], [4.35, 5.27, 8.91], [6.373, 3.944, 7.3], [2.349, 7.647, 11.017], [0.784, 9.171, 7.669], [3.167, 4.187, 8.791], [2.051, 3.944, 13.047], [1.851, 2.574, 13.829], [6.188, 0.344, 5.771], [8.029, 0.079, 7.616], [1.421, 7.861, 8.354], [0.076, 3.381, 10.992], [2.064, 2.247, 7.542], [4.922, 0.519, 8.124], [7.683, 1.126, 14.039], [10.311, 8.581, 6.532], [8.949, 4.845, 6.283], [3.718, 6.763, 8.989], [2.078, 5.166, 14.087], [7.18, 9.193, 12.067], [8.454, 4.586, 9.117], [4.148, 0.305, 9.497], [1.906, 10.106, 6.985], [2.13, 1.106, 6.409], [9.008, 1.007, 11.466], [5.07, 1.144, 6.624], [5.334, 5.141, 7.641], [2.249, 6.6, 14.822], [4.604, 8.621, 12.051], [5.304, 0.088, 10.637], [7.657, 5.894, 9.611], [7.746, 10.481, 6.011], [3.649, 1.097, 5.825], [9.071, 6.394, 5.777], [5.076, 4.902, 10.315], [5.91, 4.185, 12.796], [9.815, 1.931, 7.51], [0.899, 1.515, 5.41], [9.043, 0.364, 14.432], [9.45, 4.824, 7.84], [9.256, 0.728, 8.449], [8.181, 7.773, 7.937], [7.981, 8.925, 5.571], [3.431, 3.758, 12.168], [7.754, 1.423, 12.369], [8.751, 1.072, 5.294], [3.403, 7.57, 12.266], [6.303, 8.174, 9.893], [1.01, 3.023, 9.77], [6.372, 0.175, 14.286], [7.098, 9.156, 24.277], [5.449, 2.203, 17.412], [8.848, 6.572, 23.178], [5.346, 1.32, 23.176], [3.522, 2.518, 20.501], [5.346, 6.57, 23.179], [5.492, 6.577, 21.063], [3.772, 5.654, 20.362], [9.763, 4.54, 16.457], [9.886, 6.615, 17.034], [5.258, 0.272, 16.92], [1.845, 10.451, 24.647], [1.172, 5.554, 18.235], [0.101, 5.164, 22.699], [3.544, 7.765, 19.383], [0.098, 9.159, 24.278], [1.846, 6.57, 23.183], [0.094, 10.413, 22.694], [1.78, 1.455, 20.984], [9.694, 2.117, 18.147], [3.595, 10.408, 22.692], [0.097, 3.907, 24.28], [7.098, 2.433, 22.888], [1.845, 2.757, 24.703], [1.879, 6.492, 21.039], [10.367, 1.726, 20.035], [5.216, 1.302, 21.089], [9.075, 6.585, 21.05], [8.848, 8.008, 24.705], [5.585, 8.142, 15.665], [5.346, 10.449, 24.649], [6.81, 2.513, 20.621], [0.098, 7.689, 22.888], [9.122, 5.776, 18.713], [3.83, 2.103, 18.579], [8.845, 10.45, 24.653], [2.566, 7.018, 17.814], [8.848, 1.321, 23.178], [3.597, 9.156, 24.276], [4.253, 9.594, 15.746], [1.847, 8.01, 24.706], [7.623, 4.134, 19.822], [1.038, 0.621, 15.978], [7.099, 10.406, 22.692], [3.596, 7.683, 22.891], [8.104, 6.539, 15.956], [8.652, 1.489, 21.007], [5.08, 3.869, 20.572], [7.336, 6.024, 20.265], [0.096, 2.441, 22.885], [8.69, 3.792, 18.001], [2.67, 8.993, 16.882], [7.098, 7.683, 22.889], [8.844, 5.199, 24.65], [0.656, 9.677, 17.298], [9.523, 8.723, 16.674], [0.537, 0.095, 19.006], [5.347, 2.757, 24.702], [3.593, 5.156, 22.696], [0.281, 5.52, 20.163], [10.267, 3.689, 20.012], [7.094, 5.157, 22.694], [3.596, 2.434, 22.889], [5.345, 5.198, 24.652], [3.596, 3.905, 24.28], [8.848, 2.758, 24.705], [1.844, 1.322, 23.174], [7.275, 2.529, 14.681], [5.347, 8.008, 24.703], [7.097, 3.905, 24.278], [1.847, 5.2, 24.659], [5.755, 9.339, 19.791], [0.916, 6.917, 15.652], [1.817, 3.201, 16.882], [3.44, 0.132, 14.266], [4.849, 2.102, 13.841], [3.41, 6.46, 15.932], [2.413, 4.118, 20.257], [8.526, 4.706, 13.989], [6.759, 1.638, 18.891], [0.764, 7.918, 18.402], [4.418, 2.955, 15.836], [1.679, 9.121, 20.768], [6.713, 7.046, 18.708], [7.809, 8.742, 15.086], [6.827, 3.815, 17.199], [1.06, 0.37, 13.867], [3.974, 5.493, 18.35], [5.794, 5.999, 16.841]]}, "structure_after_r2SCAN": {"cell_angstrom": [10.5, 10.5, 30.0], "elements": "Si O Si Si Si O O O O Si O O Si O O O O O Si O O Si O O Si Si O Si O Si O O O O Si O O Si O Si O O O Si Si O Si Si Si O Si O O O Si O O O O O O O O Si O O O O O Si O O O Hf Hf Hf Hf Hf Hf O Hf O Hf O O O O O Hf Hf O O O O Hf O O O Hf O O O O O Hf O O O O Hf Hf Hf Hf O O O O O O O O Hf O Hf O O O Hf O O O O Hf O O O O Hf O Hf O O Hf O Ra O Ra O La O O Ra O O O Ra O La O La O La", "tags": "111101100011101111100011001001100010010001111001001111000110010000110111121221211111212122211222211112121211212212112211112112211122112222221222111111111111111111", "positions_angstrom": [[8.725, 8.715, 11.944], [9.657, 10.073, 11.824], [5.852, 9.2, 11.131], [2.685, 7.92, 9.426], [8.864, 7.868, 6.452], [10.321, 2.047, 11.815], [0.78, 4.435, 12.074], [5.533, 2.681, 6.79], [7.373, 4.471, 6.15], [2.384, 2.802, 9.005], [2.586, 7.928, 13.66], [9.237, 4.073, 10.442], [4.743, 4.862, 11.915], [10.433, 10.126, 8.681], [3.287, 9.434, 9.395], [8.744, 1.199, 9.89], [8.867, 8.012, 10.483], [3.216, 1.622, 9.805], [7.726, 7.51, 9.456], [9.747, 3.645, 5.501], [7.304, 3.575, 8.594], [9.928, 2.061, 5.881], [4.195, 6.298, 12.391], [8.968, 7.839, 13.228], [4.35, 5.27, 8.91], [6.373, 3.944, 7.3], [2.341, 7.675, 11.009], [0.784, 9.171, 7.669], [3.167, 4.187, 8.791], [2.036, 4.121, 13.1], [1.831, 2.8, 13.949], [6.188, 0.344, 5.771], [8.029, 0.079, 7.616], [1.421, 7.861, 8.354], [0.102, 3.436, 11.011], [2.064, 2.247, 7.542], [4.922, 0.519, 8.124], [7.766, 1.327, 14.018], [10.311, 8.581, 6.532], [8.949, 4.845, 6.283], [3.718, 6.763, 8.989], [2.054, 5.387, 14.085], [7.176, 9.29, 12.037], [8.452, 4.59, 9.128], [4.143, 0.314, 9.497], [1.906, 10.106, 6.985], [2.13, 1.106, 6.409], [9.06, 1.048, 11.473], [5.07, 1.144, 6.624], [5.334, 5.141, 7.641], [2.22, 6.814, 14.856], [4.578, 8.731, 12.004], [5.327, 0.143, 10.593], [7.654, 5.909, 9.594], [7.746, 10.481, 6.011], [3.649, 1.097, 5.825], [9.071, 6.394, 5.777], [5.064, 4.926, 10.321], [5.912, 4.321, 12.815], [9.815, 1.931, 7.51], [0.899, 1.515, 5.41], [9.122, 0.551, 14.406], [9.45, 4.824, 7.84], [9.256, 0.728, 8.449], [8.181, 7.773, 7.937], [7.981, 8.925, 5.571], [3.403, 3.901, 12.209], [7.816, 1.532, 12.336], [8.751, 1.072, 5.294], [3.398, 7.668, 12.268], [6.303, 8.209, 9.883], [1.025, 3.097, 9.767], [6.457, 0.4, 14.322], [7.068, 9.481, 24.397], [5.422, 2.516, 17.599], [8.818, 6.897, 23.298], [5.315, 1.645, 23.295], [3.486, 2.893, 20.634], [5.315, 6.895, 23.299], [5.465, 6.927, 21.189], [3.745, 6.026, 20.462], [9.79, 4.842, 16.573], [9.91, 6.902, 17.137], [5.235, 0.633, 16.974], [1.814, 10.776, 24.766], [1.179, 5.86, 18.319], [0.07, 5.488, 22.819], [3.518, 8.034, 19.476], [0.067, 9.484, 24.398], [1.815, 6.895, 23.302], [0.063, 10.738, 22.814], [1.756, 1.808, 21.09], [9.706, 2.405, 18.245], [3.564, 10.733, 22.811], [0.066, 4.232, 24.4], [7.067, 2.758, 23.008], [1.814, 3.082, 24.823], [1.848, 6.827, 21.162], [10.343, 2.029, 20.15], [5.172, 1.65, 21.213], [9.046, 6.854, 21.172], [8.817, 8.333, 24.825], [5.586, 8.419, 15.797], [5.315, 10.774, 24.768], [6.786, 2.828, 20.752], [0.067, 8.014, 23.007], [9.134, 6.105, 18.818], [3.775, 2.452, 18.708], [8.814, 10.774, 24.772], [2.577, 7.306, 17.882], [8.817, 1.646, 23.297], [3.566, 9.481, 24.396], [4.261, 9.869, 15.869], [1.816, 8.335, 24.826], [7.574, 4.44, 19.908], [1.073, 0.895, 16.104], [7.068, 10.731, 22.812], [3.565, 8.008, 23.01], [8.099, 6.823, 16.054], [8.631, 1.833, 21.13], [5.057, 4.218, 20.697], [7.3, 6.318, 20.391], [0.066, 2.766, 23.005], [8.732, 4.098, 18.126], [2.664, 9.268, 16.948], [7.067, 8.008, 23.008], [8.813, 5.524, 24.769], [0.618, 9.983, 17.445], [9.514, 9.033, 16.75], [0.438, 0.349, 19.165], [5.316, 3.082, 24.822], [3.562, 5.481, 22.816], [0.291, 5.818, 20.269], [10.207, 4.001, 20.075], [7.064, 5.482, 22.814], [3.565, 2.759, 23.008], [5.314, 5.523, 24.772], [3.565, 4.23, 24.399], [8.818, 3.082, 24.825], [1.813, 1.647, 23.294], [7.405, 2.754, 14.623], [5.316, 8.333, 24.822], [7.066, 4.23, 24.397], [1.816, 5.525, 24.778], [5.791, 9.679, 19.978], [0.876, 7.185, 15.639], [1.818, 3.522, 16.956], [3.502, 0.358, 14.34], [4.95, 2.371, 14.054], [3.37, 6.685, 15.973], [2.363, 4.483, 20.378], [8.587, 5.025, 14.1], [6.72, 1.902, 19.046], [0.769, 8.201, 18.431], [4.492, 3.319, 15.974], [1.732, 9.452, 20.92], [6.683, 7.325, 18.825], [7.824, 8.958, 15.159], [6.869, 4.074, 17.31], [1.12, 0.588, 14.007], [3.98, 5.788, 18.442], [5.809, 6.248, 16.962]]}, "run_times": ["melt and quench of 2 cells with the learned potential PET-MAD, 64 runs (162 atoms): 2,928 to 5,736 s each on 4 vCPUs (AMD EPYC, Intel Xeon).", "r²SCAN relaxation, 128 runs (162 atoms): 255 to 2,929 s each on 16 vCPUs (AMD EPYC, Intel Xeon).", "HSE06 single point, 4 runs (162 atoms): 498 to 577 s each on 16 vCPUs (AMD EPYC)."]}